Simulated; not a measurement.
{"formula": "AgCuInGaTe4", "space_group": "I-4", "property": "Bader charges", "method": {"name": "r²SCAN+rVV10, with Bader's analysis of the density", "program": "our DFT code", "known_error": "In our tests on over 100 crystals, our DFT code's and VASP's mean charges of an element differed by 0.01 e in the median, and by about 0.3 e at most, in perchlorates, where our DFT code's match a calculation with all the electrons."}, "notes": ["A Bader charge is not an oxidation state: in a salt it's usually smaller, and in an alloy it also counts how the atoms share the space.", "Our own script averages the atoms' charges, and gives any maximum of the density on a bond between two like atoms of a non-metal or metalloid to those atoms.", "The values leave out spin–orbit coupling.", "The remaining notes are on the crystal's structure and ground state.", "r²SCAN+rVV10 puts Cu's and Ag's filled d levels too high, so such a compound's gap is typically 0.6 to 1.1 eV too narrow, and can close.", "With spin–orbit coupling a gap in r²SCAN+rVV10 is usually too narrow, so it needn't be nearer the real one than the gap without."], "structure": {"cell": {"a": 6.258, "c": 12.247}, "sites": [["Ag", "2a", 0, 0, 0], ["Cu", "2c", 0, 0.5, 0.25], ["In", "2d", 0, 0.5, 0.75], ["Ga", "2b", 0, 0, 0.5], ["Te", "8g", 0.224, 0.2581, 0.3744]], "relaxed_in": "r²SCAN+rVV10", "starting_structure": "a calculated one from the Materials Project"}, "values": {"mean_charges_e": {"Ag": 0.12, "Cu": 0.22, "In": 0.81, "Ga": 0.69, "Te": -0.46}, "mean_basin_volumes_Å3": {"Ag": 25.0, "Cu": 17.1, "In": 24.6, "Ga": 18.2, "Te": 38.8}}, "ground_state": {"method": "r²SCAN+rVV10", "program": "our DFT code", "energy_above_hull_meV_per_atom": 5, "magnetic_order": "none"}, "run_times": {"this_property": ["Our DFT code, r²SCAN+rVV10 single point with Bader charges (8 atoms, 144 k-points): 24 s on 4 vCPUs (AMD EPYC)."]}}